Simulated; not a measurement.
{"formula": "C12H12CuN2O7S", "space_group": "P-1", "property": "electric field gradients and quadrupole couplings", "method": {"name": "r²SCAN+rVV10", "program": "dft", "known_error": "In our tests on 74 crystals, none a known magnet or with a U, 83 quadrupole couplings lay typically 10% from the measured ones, but small ones can be far off, and in four salts with nearly degenerate d orbitals Fe's Mössbauer splittings were mostly 1.6 to 3 times too large."}, "notes": ["The gradients are for atoms at rest. Vzz is the tensor's principal value of largest size. A coupling is the size of eQVzz/h, for the isotope's tabulated quadrupole moment Q (Stone, IAEA, INDC(NDS)-0833, 2021). A site's number counts its element's sites in the structure's order.", "The gradients are those of the magnetic state, whose order, uneven filling of the orbitals or slight distortion can give a site a gradient or an asymmetry that the structure's symmetry forbids. Where it makes a site's atoms differ, the largest is given. An NQR line leaves out the hyperfine field of that order, which would split it.", "Our tests had no ²H, and no ¹⁴N in a molecule. Where water or a CH₃, NH₃ or NH₄ group turns, a measured coupling is an average, and can be far smaller.", "The remaining notes are on the crystal's structure and ground state.", "r²SCAN binds monovalent Cu in oxides too weakly against divalent Cu and the metal, by about 0.1 eV for each Cu atom in our test against measurement. So it makes Cu₂O unstable against CuO and Cu, though the real one is stable.", "Without a U, the gap in r²SCAN+rVV10 of a compound with moments on an open d shell can be several times too narrow.", "r²SCAN+rVV10 can choose the wrong magnetic order, or give one to a crystal that really has none."], "caution": "Some of these results are doubtful; see the notes after them.", "values": {"sites": {"N1": {"Vzz_1e21_V_per_m2": 3.7, "asymmetry": 0.79, "isotope": "14N", "quadrupole_coupling_size_MHz": 1.83, "highest_NQR_line_MHz": 1.73}, "N2": {"Vzz_1e21_V_per_m2": -7.24, "asymmetry": 0.43, "isotope": "14N", "quadrupole_coupling_size_MHz": 3.58, "highest_NQR_line_MHz": 3.07}, "H1": {"Vzz_1e21_V_per_m2": 3.06, "asymmetry": 0.12, "isotope": "2H", "quadrupole_coupling_size_MHz": 0.212, "highest_NQR_line_MHz": 0.165}, "H2": {"Vzz_1e21_V_per_m2": 3.23, "asymmetry": 0.19, "isotope": "2H", "quadrupole_coupling_size_MHz": 0.223, "highest_NQR_line_MHz": 0.178}, "H3": {"Vzz_1e21_V_per_m2": 2.18, "asymmetry": 0.23, "isotope": "2H", "quadrupole_coupling_size_MHz": 0.151, "highest_NQR_line_MHz": 0.122}, "H4": {"Vzz_1e21_V_per_m2": 2.94, "asymmetry": 0.13, "isotope": "2H", "quadrupole_coupling_size_MHz": 0.203, "highest_NQR_line_MHz": 0.159}, "H5": {"Vzz_1e21_V_per_m2": 2.81, "asymmetry": 0.09, "isotope": "2H", "quadrupole_coupling_size_MHz": 0.194, "highest_NQR_line_MHz": 0.15}, "H6": {"Vzz_1e21_V_per_m2": 2.81, "asymmetry": 0.08, "isotope": "2H", "quadrupole_coupling_size_MHz": 0.194, "highest_NQR_line_MHz": 0.15}, "H7": {"Vzz_1e21_V_per_m2": 2.85, "asymmetry": 0.08, "isotope": "2H", "quadrupole_coupling_size_MHz": 0.197, "highest_NQR_line_MHz": 0.152}, "H8": {"Vzz_1e21_V_per_m2": 3.2, "asymmetry": 0.19, "isotope": "2H", "quadrupole_coupling_size_MHz": 0.221, "highest_NQR_line_MHz": 0.176}, "H9": {"Vzz_1e21_V_per_m2": 2.77, "asymmetry": 0.03, "isotope": "2H", "quadrupole_coupling_size_MHz": 0.191, "highest_NQR_line_MHz": 0.145}, "H10": {"Vzz_1e21_V_per_m2": 2.86, "asymmetry": 0.06, "isotope": "2H", "quadrupole_coupling_size_MHz": 0.198, "highest_NQR_line_MHz": 0.152}, "H11": {"Vzz_1e21_V_per_m2": 2.82, "asymmetry": 0.04, "isotope": "2H", "quadrupole_coupling_size_MHz": 0.195, "highest_NQR_line_MHz": 0.148}, "H12": {"Vzz_1e21_V_per_m2": 2.7, "asymmetry": 0.09, "isotope": "2H", "quadrupole_coupling_size_MHz": 0.187, "highest_NQR_line_MHz": 0.144}, "Cu": {"Vzz_1e21_V_per_m2": -12.2, "asymmetry": 0.14, "Vzz_axis": "at 89° to its shortest bond (to O)", "isotope": "63Cu", "quadrupole_coupling_size_MHz": 65.1, "highest_NQR_line_MHz": 32.6}, "C1": {"Vzz_1e21_V_per_m2": -3.24, "asymmetry": 0.63}, "C2": {"Vzz_1e21_V_per_m2": 2.17, "asymmetry": 0.14}, "C3": {"Vzz_1e21_V_per_m2": -2.74, "asymmetry": 0.86}, "C4": {"Vzz_1e21_V_per_m2": 2.16, "asymmetry": 0.29}, "C5": {"Vzz_1e21_V_per_m2": 4.11, "asymmetry": 0.08}, "C6": {"Vzz_1e21_V_per_m2": 2.08, "asymmetry": 0.73}, "C7": {"Vzz_1e21_V_per_m2": -3.14, "asymmetry": 0.74}, "C8": {"Vzz_1e21_V_per_m2": 3.22, "asymmetry": 0.18}, "C9": {"Vzz_1e21_V_per_m2": 3.33, "asymmetry": 0.81}, "C10": {"Vzz_1e21_V_per_m2": 3.35, "asymmetry": 0.19}, "C11": {"Vzz_1e21_V_per_m2": -1.05, "asymmetry": 0.77}, "C12": {"Vzz_1e21_V_per_m2": -1.66, "asymmetry": 0.17}, "O1": {"Vzz_1e21_V_per_m2": -10.7, "asymmetry": 0.77, "isotope": "17O", "quadrupole_coupling_size_MHz": 6.63, "highest_NQR_line_MHz": 1.82}, "O2": {"Vzz_1e21_V_per_m2": -13.2, "asymmetry": 0.38, "isotope": "17O", "quadrupole_coupling_size_MHz": 8.14, "highest_NQR_line_MHz": 2.38}, "O3": {"Vzz_1e21_V_per_m2": 12.1, "asymmetry": 0.04, "isotope": "17O", "quadrupole_coupling_size_MHz": 7.47, "highest_NQR_line_MHz": 2.24}, "O4": {"Vzz_1e21_V_per_m2": 12.7, "asymmetry": 0.49, "isotope": "17O", "quadrupole_coupling_size_MHz": 7.87, "highest_NQR_line_MHz": 2.26}, "O5": {"Vzz_1e21_V_per_m2": 12.5, "asymmetry": 0.06, "isotope": "17O", "quadrupole_coupling_size_MHz": 7.76, "highest_NQR_line_MHz": 2.33}, "O6": {"Vzz_1e21_V_per_m2": 11.0, "asymmetry": 0.11, "isotope": "17O", "quadrupole_coupling_size_MHz": 6.78, "highest_NQR_line_MHz": 2.03}, "O7": {"Vzz_1e21_V_per_m2": 12.6, "asymmetry": 0.03, "isotope": "17O", "quadrupole_coupling_size_MHz": 7.79, "highest_NQR_line_MHz": 2.34}, "S": {"Vzz_1e21_V_per_m2": -1.48, "asymmetry": 0.8, "isotope": "33S", "quadrupole_coupling_size_MHz": 2.49, "highest_NQR_line_MHz": 1.37}}}, "structure": {"cell": {"a": 7.649, "b": 7.968, "c": 11.909, "alpha": 84.67, "beta": 78.33, "gamma": 68.58}, "sites": [["N", "2i", 0.006, 0.2103, 0.0274], ["N", "2i", 0.1712, 0.0642, 0.172], ["H", "2i", 0.031, 0.8207, 0.501], ["H", "2i", 0.0519, 0.0474, 0.2195], ["H", "2i", 0.109, 0.8266, 0.9309], ["H", "2i", 0.086, 0.3094, 0.4942], ["H", "2i", 0.1467, 0.6685, 0.1003], ["H", "2i", 0.0939, 0.6801, 0.3113], ["H", "2i", 0.118, 0.4265, 0.7855], ["H", "2i", 0.2841, 0.0419, 0.2114], ["H", "2i", 0.2312, 0.642, 0.6539], ["H", "2i", 0.2603, 0.369, 0.24], ["H", "2i", 0.4183, 0.3452, 0.8666], ["H", "2i", 0.4478, 0.1724, 0.0495], ["Cu", "2i", 0.3167, 0.0152, 0.4662], ["C", "2i", 0.0119, 0.6968, 0.073], ["C", "2i", 0.1326, 0.3546, 0.8667], ["C", "2i", 0.1655, 0.1602, 0.0738], ["C", "2i", 0.2434, 0.6086, 0.3154], ["C", "2i", 0.3004, 0.3071, 0.9127], ["C", "2i", 0.3182, 0.2115, 0.0144], ["C", "2i", 0.3339, 0.6952, 0.3706], ["C", "2i", 0.3364, 0.4362, 0.2758], ["C", "2i", 0.3545, 0.3225, 0.5698], ["C", "2i", 0.3778, 0.571, 0.665], ["C", "2i", 0.47, 0.3952, 0.6236], ["C", "2i", 0.4726, 0.6554, 0.7132], ["O", "2i", 0.0785, 0.2088, 0.4543], ["O", "2i", 0.1833, 0.4101, 0.5707], ["O", "2i", 0.2008, 0.9634, 0.6941], ["O", "2i", 0.225, 0.8516, 0.416], ["O", "2i", 0.2947, 0.8784, 0.881], ["O", "2i", 0.4376, 0.1657, 0.5206], ["O", "2i", 0.4922, 0.0374, 0.2726], ["S", "2i", 0.3599, 0.8818, 0.7557]], "relaxed_in": "r²SCAN+rVV10", "starting_structure": "a measured one from the Crystallography Open Database"}, "ground_state": {"method": "r²SCAN+rVV10", "program": "dft", "energy_above_hull_meV_per_atom": 204, "magnetic_order": "antiferromagnetic"}, "notes_on_the_results": {"notes": ["By Löwdin's projections, Cu's d orbitals hold 9.28 electrons, and dxy + dx²−y² − (dxz + dyz)/2 − dz² is −0.62, with z along the axis of Vzz. These counts move charge from anions to cations, so they compare only between sites with like neighbours, and to about 0.03 electron. A positive imbalance makes Vzz more positive, but uneven p orbitals, which aren't counted, often outweigh it.", "Where the asymmetry is near 1, Vzz's sign and axis say little."]}, "run_times": {"this_property": ["r²SCAN+rVV10 single point with electric field gradients (70 atoms, 75 k-points, spin-polarised): 3.8 min on 16 vCPUs (AMD EPYC).", "r²SCAN+rVV10 single point (70 atoms, 75 k-points, spin-polarised): 4.6 min on 16 vCPUs (AMD EPYC).", "Together these used 2.2 vCPU-hours."]}}